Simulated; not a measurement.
{"formula": "Li4MnTiW2O12", "space_group": "P1", "property": "effective masses", "method": {"name": "r²SCAN+U without spin–orbit coupling or phonons, as the bare bands' conductivity masses, averaged over each edge's carriers at 300 K", "program": "The DFT code and BoltzTraP2 26.3.1"}, "notes": ["A carrier's mass is the harmonic mean over directions.", "The distance to the next band is the least at one k-point, among the states within 0.1 eV of the edge.", "Spin–orbit coupling on its heavy atoms can change the masses markedly.", "The moments are held in their order, which a real crystal may have lost at 300 K. Another order, even of nearly the same energy, can halve or double a heavy mass.", "The calculated cell is nearly 4 copies of a smaller one. That folds the bands, so the next band can be the same one, brought from another wavevector.", "These masses can depend strongly on the U, and with the same U two codes differed by a quarter in one of our tests. Real carriers in such a crystal may hop as small polarons, which are left out.", "The remaining notes are on the crystal's structure and ground state.", "In our tests on oxides, the gap in r²SCAN with a U missed measured ones by 0.5 eV on average, and was about as often too wide as too narrow.", "r²SCAN+U can choose the wrong magnetic order, or give one to a crystal that really has none."], "caution": "Some of these results are doubtful; see the notes after them.", "values": {"electron_mass_mₑ": 1.1, "electron_masses_by_direction_mₑ": {"at 14° from b": 0.66, "at 14° from a": 0.9, "normal to the ab plane": 9.0}, "electron_density_of_states_mass_mₑ": 2.0, "effective_density_of_conduction_states_at_300_K_per_cm3": 7.3e+19, "distance_to_the_next_conduction_band_of_its_spin_eV": 0.05, "hole_mass_mₑ": 9.3, "hole_masses_by_direction_mₑ": {"at 8° from [011]": 6.5, "at 13° from [01−1]": 11, "at 9° from the normal to the bc plane": 14}, "hole_density_of_states_mass_mₑ": 11, "effective_density_of_valence_states_at_300_K_per_cm3": 9.7e+20, "distance_to_the_next_valence_band_of_its_spin_eV": 0.01}, "structure": {"cell": {"a": 5.016, "b": 5.314, "c": 7.309, "alpha": 85.46, "beta": 90, "gamma": 90}, "sites": [["Li", "1a", 0, 0, 0], ["Li", "1a", 0.0005, 0.0095, 0.5147], ["Li", "1a", 0.5011, 0.5083, 0.0056], ["Li", "1a", 0.5011, 0.4896, 0.5072], ["Mn", "1a", 0.5029, 0.0739, 0.7921], ["Ti", "1a", 0.9982, 0.5582, 0.286], ["W", "1a", 0.5006, 0.0643, 0.2926], ["W", "1a", 1.001, 0.575, 0.7886], ["O", "1a", 0.1204, 0.5977, 0.0467], ["O", "1a", 0.194, 0.8996, 0.7447], ["O", "1a", 0.1949, 0.2773, 0.3663], ["O", "1a", 0.3117, 0.7822, 0.3682], ["O", "1a", 0.3113, 0.3974, 0.745], ["O", "1a", 0.3825, 0.0929, 0.0508], ["O", "1a", 0.6211, 0.1016, 0.5519], ["O", "1a", 0.6759, 0.4048, 0.2465], ["O", "1a", 0.7006, 0.7893, 0.865], ["O", "1a", 0.8033, 0.2873, 0.8631], ["O", "1a", 0.8176, 0.9127, 0.2452], ["O", "1a", 0.8778, 0.6041, 0.5525]], "relaxed_in": "r²SCAN+U (U = 1.7 eV on Mn, 1.4 eV on Ti and 3 eV on W)", "starting_structure": "a calculated one from the Materials Project"}, "ground_state": {"method": "r²SCAN+U", "program": "dft", "energy_above_hull_meV_per_atom": 36, "magnetic_order": "antiferromagnetic"}, "notes_on_the_results": {"on_the_method": {"known_error": "We have no test on magnets or on bands as narrow as its holes', whose masses depend strongly on the functional and the U, and whose real carriers often hop as small polarons."}}, "run_times": {"this_property": ["r²SCAN+U single point with band energies, 6 runs (40 atoms, 96 k-points, spin-polarised): from 59 s (bands at 2 k-points) to 7.6 min (bands at 320 k-points) on 16 vCPUs (Intel Xeon), summing to 31 min.", "BoltzTraP2, band interpolation and Boltzmann transport (40 atoms, 24 bands, 586 irreducible k-points): 16 s on 4 vCPUs (AMD EPYC).", "Together these used 8.2 vCPU-hours."]}}